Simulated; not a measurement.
{"formula": "La3Ni4Zn2", "space_group": "C2/m", "property": "orbital make-up of the electronic states", "method": {"name": "r²SCAN, with Löwdin's projections of the states", "program": "our DFT code", "known_error": "In our tests on 61 crystals, our DFT code and VASP agreed within 0.05 eV on a centre and 1 point on a share nine times in ten, but another choice of orbitals often changes a share by 10 to 60% of itself, and typically moves a centre by 0.1 eV, or by 0.3 for an early metal's d and 0.7 for a metal's p."}, "notes": ["Our DFT code projects the states on free atoms' orbitals, made orthogonal by Löwdin's method, and our own script averages over energy, so counts and shares are approximate.", "A shell's centre is the mean energy of the middle 80% of its filled states, over all its element's atoms, and its marks are the means around their 10% and 90% points. Its count includes its share of the bonds, so a formally empty shell has one too.", "In our tests against measurement (in arXiv:1505.05245 and arXiv:2007.11150), r²SCAN put the d states of Zn and Cd 1.6 to 3.2 eV too high.", "Energies are from the Fermi level, and states are counted down to −12 eV, or −17 for La 5d and Zn 3d. A shell may have gaps between its marks, so its centre is a mean and needn't be a level. Weight in a distant band can pull a mark far out, and the centre too.", "Densities of states are of both spins, and are converged to about 5%, except beside narrow peaks and in dips. Those at the Fermi level are averaged over about 0.1 eV, so beside a steep edge they take in its tail.", "The rest of the states lies in shells that aren't named, such as most elements' outer s, or in no orbital, as between the atoms. Most metals' empty p shells aren't projected on, so their neighbours' counts and shares take in part of that weight.", "The d shell of La is wide enough to take in part of the neighbours' states, so its weight in the filled states and at the Fermi level can be too high.", "The f shell of La is empty in the free atom, so its count is mixed in from other states, and its weight in the filled states and at the Fermi level depends much on the projection."], "structure": {"cell": {"a": 9.894, "b": 4.239, "c": 8.382, "beta": 98.22}, "sites": [["La", "2a", 0, 0, 0], ["La", "4i", 0.3756, 0, 0.6214], ["Ni", "4i", 0.0864, 0, 0.6402], ["Ni", "4i", 0.2582, 0, 0.9133], ["Zn", "4i", 0.3204, 0, 0.2119]], "relaxed_in": "r²SCAN", "starting_structure": "a calculated one from the Open Quantum Materials Database"}, "values": {"filled_shells": {"La 5d": {"electrons_per_atom": 2.5, "centre_eV": -2.14, "lower_mark_eV": -4.9, "upper_mark_eV": -0.3}, "La 4f": {"electrons_per_atom": 0.2, "centre_eV": -1.63, "lower_mark_eV": -3.3, "upper_mark_eV": -0.3}, "Ni 3d": {"electrons_per_atom": 8.9, "centre_eV": -1.84, "lower_mark_eV": -2.7, "upper_mark_eV": -1.0}, "Zn 3d": {"electrons_per_atom": 9.9, "centre_eV": -7.27, "lower_mark_eV": -7.4, "upper_mark_eV": -7.2}}, "states_at_the_fermi_level_per_eV_per_atom": 0.6, "mean_states_per_eV_per_atom_in_ranges_from_the_fermi_level": {"−1.5 to 0 eV": 1.1, "−0.3 to 0 eV": 0.65, "0 to 0.3 eV": 0.65, "0 to 1.5 eV": 0.81}, "shares_at_the_fermi_level_percent": {"La 5d": 42, "Ni 3d": 29, "La 4f": 4, "Zn 3d": 1, "the rest": 24}, "states_at_the_fermi_level_per_eV_per_atom_of_its_element": {"La 5d": 0.76, "La 4f": 0.074, "Ni 3d": 0.39, "Zn 3d": 0.014}}, "ground_state": {"method": "r²SCAN", "program": "our DFT code", "energy_above_hull_meV_per_atom": 0, "magnetic_order": "none"}, "notes_on_the_results": {"notes": ["Within 1.5 eV of the Fermi level the density of states, per eV and atom and averaged over about 0.1 eV, is highest (2.37) at the lower end of that range. Within 1.5 eV of the Fermi level it is lowest (0.58) at +0.05 eV."]}, "run_times": {"this_property": ["Our DFT code, r²SCAN single point with density of states (9 atoms, 405 k-points, 2,312-point k-mesh for the density of states): 50 s on 16 vCPUs (AMD EPYC)."]}}